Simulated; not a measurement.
{"formula": "ZrIn3", "space_group": "I4/mmm", "property": "Seebeck coefficient against doping and temperature", "of": {"carriers": "holes"}, "method": {"name": "Boltzmann equation at a constant relaxation time, on r²SCAN's bands with spin–orbit coupling", "program": "The DFT code and BoltzTraP2 26.3.1", "known_error": "In our tests on six undoped semimetals at 300 K, it had the wrong sign in four, and missed the measured coefficients by 9 to 177 μV/K. In later tests with the DFT code on ScAs and WSi₂, whose bands overlap by over 1 eV, it had the right signs, and missed their small coefficients by up to 7 μV/K. Our only test on a doped crystal whose bands overlap by over 0.1 eV in r²SCAN was Cu₃SbSe₄, which is really a semiconductor, and there it missed measured coefficients by up to 340 μV/K."}, "notes": ["Each mass is that of one parabolic band with as many holes and the same conductivity or Seebeck coefficient. Those are of the holes alone, and count the undoped crystal's own among them. The Seebeck mass is null where no such band was found.", "The values without an axis are for grains of all orientations side by side.", "While one sign of carrier conducts, the coefficient depends on how the relaxation time changes with energy, and not on its length. The second set of values has scattering in proportion to the density of states, which in doped crystals missed measurements by more, nearly always falling short, and sometimes had the wrong sign. Among undoped semimetals it had the measured sign in CoSi, NbP, NbAs, TaAs and ScAs, but on r²SCAN's bands not in Fe₂VAl.", "Doping only moves the Fermi level in the static crystal's bands, which is crude at 10²¹ per cm³. Phonon drag and polarons are left out, and whether the crystal can be so doped or so heated isn't calculated."], "caution": "Some of these results are doubtful; see the notes after them.", "structure": {"cell": {"a": 4.321, "c": 19.09}, "sites": [["Zr", "4e", 0, 0, 0.1191], ["In", "4c", 0, 0.5, 0], ["In", "4d", 0, 0.5, 0.25], ["In", "4e", 0, 0, 0.3764]], "relaxed_in": "r²SCAN", "starting_structure": "a calculated one from the Materials Project"}, "values": {"seebeck_coefficient_microvolt_per_K": null}, "ground_state": {"method": "r²SCAN", "program": "dft", "energy_above_hull_meV_per_atom": 0, "magnetic_order": "none"}, "notes_on_the_results": {"notes": ["The interpolation misses further points by about 17 meV, which is more than our check allows. So the figures are only a guide, and aren't counted as this crystal's values.", "The undoped crystal's own electrons and holes change the coefficient by 10 μV/K or more up to 10²¹ per cm³ at 300 K, up to 10²¹ at 600 K and up to 10²¹ at 900 K, and the second set's often at heavier doping and lower temperature too. Those values hang on the overlap, and on giving electrons and holes the same relaxation time.", "The bands have an overlap of 2.13 eV, against an overlap of 2.14 eV without spin–orbit coupling. A narrow gap or an overlap can change much with the method, and these results with it.", "Within 0.3 eV of their top, the valence bands have maxima at Γ (one valley).", "BoltzTraP2 interpolated the bands from 700 k-points that symmetry leaves distinct, and misses further points in and around the overlap by about 17 meV.", "If the real crystal has a gap, even HSE06 may leave it too narrow or closed, since the structure was relaxed without one, which can move the bonds that set it.", "The undoped values hang on the overlap, and the coefficient above all on the assumption that electrons and holes have the same relaxation time.", "The highest power factor is sought among the dopings of 10¹⁷ to 10²¹ per cm³ that give the coefficient the carriers' own sign, and leave the Fermi level within 0.5 eV of the overlap. At 300, 600 and 900 K it is still rising at one of those limits. At 300, 600 and 900 K its coefficient is under 100 μV/K in size, so the carriers' own conduction of heat would leave a poor thermoelectric."]}, "run_times": {"this_property": ["r²SCAN+SOC single point with band energies, 4 runs (8 atoms, 400 k-points): from 13 s (bands at 30 k-points) to 34 s (bands at 263 k-points) on 16 vCPUs (AMD EPYC), summing to 1.8 min.", "BoltzTraP2, band interpolation and Boltzmann transport (8 atoms, 16 bands, 700 irreducible k-points): 18 s on 4 vCPUs (AMD EPYC).", "BoltzTraP2, band interpolation and search for valleys (8 atoms, 16 bands, 700 irreducible k-points): 12 s on 4 vCPUs (AMD EPYC).", "Together these used 31 vCPU-minutes."]}}